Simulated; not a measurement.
{"series": "Ions by the loss of X from Ti(vinyl)X3, in the gas", "what_changes": "the ligand X", "about": "These values are gathered from the members' own records, and the series may have further members that aren't given here. A pair of members is compared in the methods that have both. The methods disagree on it if two put it in opposite orders, each by more than any stated margin, and it's otherwise too close to tell if one is within that margin. Signs are counted likewise. A percentage is null where the mean size is within the margin. Agreement between methods doesn't show that they're right.", "quantities": [{"quantity": "the threshold at 0 K of dissociative attachment, with the electron on what is lost, in eV", "methods_and_checks": ["A threshold is the least energy that an electron has to bring for the parts at rest, with no barrier or resonance calculated, and a negative one means that the step gives out energy. Single points in PySCF, in a triple-zeta basis with diffuse functions (quadruple zeta for CCSD(T)), on ωB97X-D3(BJ) structures, with a shared spin–orbit shift and, unless the value is vertical, zero-point energy. A member may never have been made. Each ion has the lowest form that any start reached. Other isomers weren't searched for, and may lie lower. Thresholds of attachment aren't checked against measurements."], "members": [{"member": "e⁻ + Ti(vinyl)Cl3 → Ti(vinyl)Cl2 + Cl⁻ (X = Cl)", "note": "Ti(vinyl)Cl2 has 1 further Ti–C contact at a bonding distance (2.34 Å) and 1 further Ti–H contact at a bonding distance (2.09 Å). ωB97M-V is 0.37 eV from CCSD(T) for this value, so the main value is unsure.", "ωB97M-V": 0.22, "PBE0-D3(BJ)": 0.44, "r²SCAN-D4": 0.69, "B2GP-PLYP-D3(BJ)": 0.66, "CCSD(T)": 0.6}, {"member": "e⁻ + Ti(vinyl)(NMe2)3 → Ti(vinyl)(NMe2)2 + NMe2⁻ (X = NMe2, dimethylamido)", "note": "Ti(vinyl)(NMe2)2 has 1 further Ti–C contact at a bonding distance (2.43 Å) and 1 further Ti–H contact at a bonding distance (2.17 Å).", "ωB97M-V": 2.83, "PBE0-D3(BJ)": 2.9, "r²SCAN-D4": 2.95, "B2GP-PLYP-D3(BJ)": 3.24}, {"member": "e⁻ + Ti(vinyl)(OMe)3 → Ti(vinyl)(OMe)2 + OCH3⁻ (X = OMe, methoxo)", "ωB97M-V": 2.64, "PBE0-D3(BJ)": 2.73, "r²SCAN-D4": 2.95, "B2GP-PLYP-D3(BJ)": 2.93}], "agreement": {"margin": 0.05, "all methods": {"on_each_member's_sign": {"agree": 3, "disagree": 0}, "on_each_pair's_order": {"agree": 2, "disagree": 0, "too_close_to_tell": 1}}, "PBE0-D3(BJ) against ωB97M-V": {"on_each_member's_sign": {"agree": 3, "disagree": 0}, "on_each_pair's_order": {"agree": 3, "disagree": 0}, "mean_difference": 0.127, "mean_absolute_difference_as_percent_of_the_mean_size": 6.7, "mean_absolute_difference_in_changes_between_members_as_percent_of_their_mean_size": 5.7}, "r²SCAN-D4 against ωB97M-V": {"on_each_member's_sign": {"agree": 3, "disagree": 0}, "on_each_pair's_order": {"agree": 2, "disagree": 0, "too_close_to_tell": 1}, "mean_difference": 0.3, "mean_absolute_difference_as_percent_of_the_mean_size": 15.8, "mean_absolute_difference_in_changes_between_members_as_percent_of_their_mean_size": 13.4}, "B2GP-PLYP-D3(BJ) against ωB97M-V": {"on_each_member's_sign": {"agree": 3, "disagree": 0}, "on_each_pair's_order": {"agree": 3, "disagree": 0}, "mean_difference": 0.38, "mean_absolute_difference_as_percent_of_the_mean_size": 20.0, "mean_absolute_difference_in_changes_between_members_as_percent_of_their_mean_size": 5.7}}}, {"quantity": "the threshold at 0 K of dissociative ionisation, in eV", "methods_and_checks": ["A threshold is the least energy that an electron has to bring for the parts at rest, with no barrier or resonance calculated, and a negative one means that the step gives out energy. Single points in PySCF, in a triple-zeta basis with diffuse functions (quadruple zeta for CCSD(T)), on ωB97X-D3(BJ) structures, with a shared spin–orbit shift and, unless the value is vertical, zero-point energy. A member may never have been made. Each ion has the lowest form that any start reached. Other isomers weren't searched for, and may lie lower. The check that follows covers only the members that are marked as within it. On 16 measured thresholds of dissociative ionisation (of halomethanes, three hydrides and three carbonyls), ωB97M-V is off by a mean of 0.25 eV (2.1%), which passes the limit of 3% that was set beforehand, as do its trends."], "members": [{"member": "e⁻ + Ti(vinyl)Cl3 → Ti(vinyl)Cl2⁺ + Cl + 2 e⁻ (X = Cl)", "ωB97M-V": 11.82, "PBE0-D3(BJ)": 11.83, "r²SCAN-D4": 11.9, "B2GP-PLYP-D3(BJ)": 11.87, "CCSD(T)": 11.91}, {"member": "e⁻ + Ti(vinyl)(NMe2)3 → Ti(vinyl)(NMe2)2⁺ + NMe2 + 2 e⁻ (X = NMe2, dimethylamido)", "ωB97M-V": 9.19, "PBE0-D3(BJ)": 9.04, "r²SCAN-D4": 8.95, "B2GP-PLYP-D3(BJ)": 9.18}, {"member": "e⁻ + Ti(vinyl)(OMe)3 → Ti(vinyl)(OMe)2⁺ (rearranged) + OCH3 + 2 e⁻ (X = OMe, methoxo)", "note": "Ti(vinyl)(OMe)2⁺ has 1 new Ti–C contact at a bonding distance (2.33 Å) and 1 new Ti–H contact at a bonding distance (2.09 Å). So this value isn't comparable with an intact ion's.", "ωB97M-V": 10.56, "PBE0-D3(BJ)": 10.45, "r²SCAN-D4": 10.43, "B2GP-PLYP-D3(BJ)": 10.6}], "agreement": {"margin": 0.05, "all methods": {"on_each_member's_sign": {"agree": 3, "disagree": 0}, "on_each_pair's_order": {"agree": 3, "disagree": 0}}, "PBE0-D3(BJ) against ωB97M-V": {"on_each_member's_sign": {"agree": 3, "disagree": 0}, "on_each_pair's_order": {"agree": 3, "disagree": 0}, "mean_difference": -0.0833, "mean_absolute_difference_as_percent_of_the_mean_size": 0.9, "mean_absolute_difference_in_changes_between_members_as_percent_of_their_mean_size": 6.1}, "r²SCAN-D4 against ωB97M-V": {"on_each_member's_sign": {"agree": 3, "disagree": 0}, "on_each_pair's_order": {"agree": 3, "disagree": 0}, "mean_difference": -0.0967, "mean_absolute_difference_as_percent_of_the_mean_size": 1.4, "mean_absolute_difference_in_changes_between_members_as_percent_of_their_mean_size": 12.2}, "B2GP-PLYP-D3(BJ) against ωB97M-V": {"on_each_member's_sign": {"agree": 3, "disagree": 0}, "on_each_pair's_order": {"agree": 3, "disagree": 0}, "mean_difference": 0.0267, "mean_absolute_difference_as_percent_of_the_mean_size": 0.3, "mean_absolute_difference_in_changes_between_members_as_percent_of_their_mean_size": 2.3}}}, {"quantity": "the threshold at 0 K of dissociative attachment, with the electron on what remains, in eV", "methods_and_checks": ["A threshold is the least energy that an electron has to bring for the parts at rest, with no barrier or resonance calculated, and a negative one means that the step gives out energy. Single points in PySCF, in a triple-zeta basis with diffuse functions (quadruple zeta for CCSD(T)), on ωB97X-D3(BJ) structures, with a shared spin–orbit shift and, unless the value is vertical, zero-point energy. A member may never have been made. Each ion has the lowest form that any start reached. Other isomers weren't searched for, and may lie lower. Thresholds of attachment aren't checked against measurements."], "members": [{"member": "e⁻ + Ti(vinyl)Cl3 → Ti(vinyl)Cl2⁻ (rearranged) + Cl (X = Cl)", "note": "Ti(vinyl)Cl2⁻ has 1 stretched or broken Ti–H bond (3.23 Å). So this value isn't comparable with an intact ion's. ωB97M-V is 0.49 eV from CCSD(T) for this value, so the main value is unsure. CCSD(T) is unsure, since its triples move it by 0.82 eV for this value.", "ωB97M-V": 2.19, "PBE0-D3(BJ)": 2.43, "r²SCAN-D4": 2.87, "B2GP-PLYP-D3(BJ)": 2.71, "CCSD(T)": 2.68}, {"member": "e⁻ + Ti(vinyl)(NMe2)3 → Ti(vinyl)(NMe2)2⁻ (rearranged) + NMe2 (X = NMe2, dimethylamido)", "note": "Ti(vinyl)(NMe2)2⁻ has 1 stretched or broken Ti–H bond (3.29 Å). So this value isn't comparable with an intact ion's.", "ωB97M-V": 3.01, "PBE0-D3(BJ)": 2.98, "r²SCAN-D4": 3.08, "B2GP-PLYP-D3(BJ)": 3.52}, {"member": "e⁻ + Ti(vinyl)(OMe)3 → Ti(vinyl)(OMe)2⁻ + OCH3 (X = OMe, methoxo)", "note": "The singlet of Ti(vinyl)(OMe)2⁻ lies too close to its triplet to be sure of its spin.", "ωB97M-V": 3.72, "PBE0-D3(BJ)": 3.69, "r²SCAN-D4": 3.93, "B2GP-PLYP-D3(BJ)": 4.19}], "agreement": {"margin": 0.05, "all methods": {"on_each_member's_sign": {"agree": 3, "disagree": 0}, "on_each_pair's_order": {"agree": 3, "disagree": 0}}, "PBE0-D3(BJ) against ωB97M-V": {"on_each_member's_sign": {"agree": 3, "disagree": 0}, "on_each_pair's_order": {"agree": 3, "disagree": 0}, "mean_difference": 0.06, "mean_absolute_difference_as_percent_of_the_mean_size": 3.4, "mean_absolute_difference_in_changes_between_members_as_percent_of_their_mean_size": 17.6}, "r²SCAN-D4 against ωB97M-V": {"on_each_member's_sign": {"agree": 3, "disagree": 0}, "on_each_pair's_order": {"agree": 3, "disagree": 0}, "mean_difference": 0.32, "mean_absolute_difference_as_percent_of_the_mean_size": 10.8, "mean_absolute_difference_in_changes_between_members_as_percent_of_their_mean_size": 39.9}, "B2GP-PLYP-D3(BJ) against ωB97M-V": {"on_each_member's_sign": {"agree": 3, "disagree": 0}, "on_each_pair's_order": {"agree": 3, "disagree": 0}, "mean_difference": 0.5, "mean_absolute_difference_as_percent_of_the_mean_size": 16.8, "mean_absolute_difference_in_changes_between_members_as_percent_of_their_mean_size": 3.3}}}]}